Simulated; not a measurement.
{"formula": "KMn(CO3)F", "space_group": "P-6c2", "property": "magnetic ground state among collinear orders", "method": {"name": "r²SCAN+U (U = 1.7 eV on Mn)", "program": "dft", "known_error": "On oxides and halides with a U in our tests, it told rightly whether a magnet has a net moment or is an antiferromagnet in 158 of 184, missed measured ordered moments by 0.3 μB on average, and gave an order to 10 of 11 that really have none. Its competing phases and elements may have used one too. Put on one zero, their energies agreed within 0.13 meV per atom in nine of ten, but about one magnetic run in fifty ended in another state."}, "notes": ["The moments are spins alone, and a site's is that within a sphere whose radius is about 0.4 of its atom's shortest bond.", "In our tests on oxides of divalent Mn or Ni, the gap in r²SCAN with a U was mostly too narrow, by up to 1.8 eV."], "caution": "Some of these results are doubtful; see the notes after them.", "values": {"magnetic_order": "antiferromagnetic", "kind_of_order_is_decided_in_this_method": true, "net_moment_μB_per_formula_unit": 0.0, "site_moments_μB": {"Mn": [4.21, -4.21]}, "list_of_orders": [{"order": "the ground state's order (spins opposed in all of the Mn–Mn pairs at 4.23 Å and 2/3 at 5.12 Å)", "energy_meV_per_magnetic_atom": -14.1}, {"order": "spins opposed in all of the Mn–Mn pairs at 4.23 Å and none at 5.12 Å", "energy_meV_per_magnetic_atom": -11.3}, {"order": "spins opposed in half of the Mn–Mn pairs at 4.23 Å and 2/3 at 5.12 Å", "energy_meV_per_magnetic_atom": -8.5}, {"order": "spins opposed in half of the Mn–Mn pairs at 4.23 Å and none at 5.12 Å", "energy_meV_per_magnetic_atom": -5.7}, {"order": "parallel spins", "energy_meV_per_magnetic_atom": 0}]}, "structure": {"cell": {"a": 5.118, "c": 8.456}, "sites": [["K", "2a", 0, 0, 0], ["Mn", "2d", "1/3", "2/3", 0.25], ["C", "2f", "2/3", "1/3", 0.25], ["O", "6k", 0.3949, 0.1094, 0.25], ["F", "2c", "1/3", "2/3", 0]], "relaxed_in": "r²SCAN+U (U = 1.7 eV on Mn)", "starting_structure": "a calculated one from the Open Quantum Materials Database"}, "ground_state": {"method": "r²SCAN+U", "program": "dft", "energy_above_hull_meV_per_atom": 0}, "notes_on_the_results": {"notes": ["By their coarse meshes of k-points, the list's energies can be several meV off.", "Spins are opposed in all of the Mn–Mn pairs at 4.23 Å and in 2/3 at 5.12 Å. The spins form alternating (102) layers, 3.1 Å apart. The pairs that F bridges at over 140° are Mn–F–Mn at 4.23 Å (180°), all opposed.", "This is the lowest state found from seven collinear starts. The list's distances and energies, per Mn, are from rougher runs with fewer k-points, on the structure relaxed from parallel spins. With the full k-points, and relaxed only where that promised a gain, this state lies 14.0 meV per Mn below parallel spins. Relaxing this order promised next to no gain, so its structure is the one to which the parallel start relaxed. The list leaves out further states, from −2.9 up."]}}